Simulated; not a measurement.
{"formula": "La2MgPdO6", "space_group": "P2_1/c", "property": "orbital make-up of the electronic states", "method": {"name": "r²SCAN, with Löwdin's projections of the states", "program": "our DFT code", "known_error": "In our tests on 61 crystals, our DFT code and VASP agreed within 0.05 eV on a centre and 1 point on a share nine times in ten, but another choice of orbitals often changes a share by 10 to 60% of itself, and typically moves a centre by 0.1 eV, or by 0.3 for an early metal's d and 0.7 for a metal's p."}, "notes": ["Our DFT code projects the states on free atoms' orbitals, made orthogonal by Löwdin's method, and our own script averages over energy, so counts and shares are approximate.", "A shell's centre is the mean energy of the middle 80% of its filled states, over all its element's atoms, and its marks are the means around their 10% and 90% points. Its count includes its share of the bonds, so a formally empty shell has one too.", "What a shell has below the lowest energy that is counted, as in the 2s bands of N, O and F, is left out, so its count can be short.", "Energies are from the valence-band top, and states are counted down to −12 eV. A shell may have gaps between its marks, so its centre is a mean and needn't be a level. Weight in a distant band can pull a mark far out, and the centre too.", "The shares of the highest filled and the lowest empty state are means over any states that are degenerate with them. Those within 0.3 eV can differ, since a flatter band nearby can outweigh that state.", "The rest of the states lies in shells that aren't named, such as most elements' outer s, or in no orbital, as between the atoms. Most metals' empty p shells aren't projected on, so their neighbours' counts and shares take in part of that weight.", "The d shell of La is wide enough to take in part of the neighbours' states, so its weight in the filled states can be too high.", "The f shell of La is empty in the free atom, so its count is mixed in from other states, and its weight in the filled states depends much on the projection.", "The remaining notes are on the crystal's structure and ground state.", "In our tests on compounds of Rh, Ir, Pd, Pt or Au with oxygen or a halogen, the gap in r²SCAN was typically 30 to 50% narrower than HSE06's, which may itself be too wide."], "structure": {"cell": {"a": 5.579, "b": 5.611, "c": 9.656, "beta": 125.22}, "sites": [["La", "4e", 0.2581, 0.0384, 0.7499], ["Mg", "2a", 0, 0, 0], ["Pd", "2d", 0.5, 0, 0.5], ["O", "4e", 0.1731, 0.017, 0.253], ["O", "4e", 0.2588, 0.71, 0.0429], ["O", "4e", 0.3346, 0.2156, 0.0433]], "relaxed_in": "r²SCAN", "starting_structure": "a calculated one from the Alexandria database"}, "values": {"filled_shells": {"La 5d": {"electrons_per_atom": 1.1, "centre_eV": -2.69, "lower_mark_eV": -4.9, "upper_mark_eV": -0.8}, "La 4f": {"electrons_per_atom": 0.2, "centre_eV": -1.79, "lower_mark_eV": -4.1, "upper_mark_eV": -0.5}, "Pd 4d": {"electrons_per_atom": 7.8, "centre_eV": -3.67, "lower_mark_eV": -5.4, "upper_mark_eV": -0.3}, "O 2p": {"electrons_per_atom": 4.9, "centre_eV": -2.27, "lower_mark_eV": -4.9, "upper_mark_eV": -0.6}}, "shares_within_0.3_eV_of_the_valence_band_top_percent": {"O 2p": 64, "Pd 4d": 29, "La 5d": 3, "La 4f": 1, "the rest": 3}, "shares_within_0.3_eV_of_the_conduction_band_bottom_percent": {"O 2p": 43, "Pd 4d": 42, "La 5d": 2, "La 4f": 2, "the rest": 11}, "shares_of_the_highest_filled_state_percent": {"O 2p": 62, "Pd 4d": 31, "La 5d": 3, "La 4f": 1, "the rest": 2}, "shares_of_the_lowest_empty_state_percent": {"Pd 4d": 43, "O 2p": 40, "La 4f": 2, "La 5d": 2, "the rest": 13}}, "ground_state": {"method": "r²SCAN", "program": "our DFT code", "energy_above_hull_meV_per_atom": 0, "magnetic_order": "none"}, "run_times": {"this_property": ["Our DFT code, r²SCAN single point with density of states (20 atoms, 100 k-points, 700-point k-mesh for the density of states): 38 s on 16 vCPUs (AMD EPYC)."]}}